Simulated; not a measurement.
{"formula": "MgZnO2", "space_group": "Pmc2_1", "property": "a dopant's or impurity's charge states, levels and formation energy", "of": {"defect": "Sb on Mg's site"}, "series": ["Guests on Mg's site in MgZnO2 (Pmc2_1)", "Sb on Mg's site in different crystals"], "results": {"r²SCAN": {"method": {"name": "r²SCAN supercell at one k-point, searched from several starting structures in PBEsol, corrected for its size, and set against HSE06's band edges, with the energies of the states that are stable or nearly so from a larger supercell of 160 atoms", "program": "VASP 6.6.1 for the supercells and the alignment of the band edges, and our DFT code for the host's permittivities, gap in HSE06 and competing phases, with our own scripts for the search, the relaxations and the size correction", "known_error": "As it's run here, against 16 measured levels of s and p elements on a site (12 in Si or Ge), this method was 0.09 eV off on average, or 7% of the gap (34% at worst), where guessing mid-gap is 31% off. That passed our mark. It gave no value for 2 more. The tests of the method as it's run here weren't blind: the calculation, and our rules for which values count, were refined after results on those cases had been seen, though nothing was fitted to them. Formation energies were checked only for 8 interstitial 3d metals in Si, and were 0.43 eV (16%) from measured ones on average, and mostly too low.", "formation_energies": "They are VASP's, all lowered by 0.07 eV, which is our DFT code's difference from it on single points at a charge of +1, each with its own elements. That is because VASP's PAW files here are lighter. At a charge of +3 the shifted energy still lies about 0.12 eV above our DFT code's."}, "values": {"host_band_gap_in_HSE06_eV": 3.87, "stable_charges": [3, 1], "further_charges_may_be_stable": true, "transition_levels": [{"charges": "+3/+1", "above_valence_band_eV": 1.75, "below_conduction_band_eV": 2.12}], "formation_energy_with_fermi_level_at_valence_band_top_eV": {"+3": -4.67, "+2": -2.91, "+1": -1.18}, "formation_energy_with_fermi_level_in_mid_gap_eV": 0.75, "growth_for_these_energies": {"favours_the_defect": "most", "chemical_potentials_from_elements_at_0_K_eV": {"Sb": 0.0, "Mg": -3.47}, "in_equilibrium_with": ["the phases into which the crystal would decompose, in its place", "elemental Sb", "solid MgSb₂O₄ from the Materials Project", "solid MgO from the Materials Project"]}, "capture_of_a_carrier": {"charge_before": 3, "captures": "electron", "zero_phonon_line_eV": 2.1, "relaxation_energy_eV": 0.94, "mean_phonon_energy_meV": 56, "huang_rhys_factor": 16.9, "classical_barrier_to_nonradiative_capture_eV": 0.35, "emission_peak_if_radiative_eV": 1.16, "emission_width_at_300_K_eV": 0.61}}, "bader_charges": {"method": "Bader's partition of r²SCAN's density in our DFT code, on VASP's structures and spins, in units of e. They are usually much smaller than formal charges.", "by_the_cell's_charge": {"+3": {"guest": 2.86, "atom_that_it_replaces": 1.74, "nearest_neighbours": [{"element": "O", "count": 4, "mean_charge": -1.31, "in_the_perfect_crystal": -1.5}]}, "+1": {"guest": 1.87, "atom_that_it_replaces": 1.74, "nearest_neighbours": [{"element": "O", "count": 3, "mean_charge": -1.36, "in_the_perfect_crystal": -1.5}]}}}, "second_code": {"method": "Our DFT code repeated the stable states in r²SCAN as single points on VASP's structures and spins, with its own PAW files and its own energies of the elements. It then searched each for a lower electronic state, with the spin free and the atoms held. The structures, the band edges, any change in a larger supercell and any hydrogen-like estimate are taken from the first calculation, so those aren't checked.", "levels_above_valence_band": {"(+3/+1)": {"VASP_eV": 1.75, "dft_eV": 1.8, "difference_as_percent_of_the_gap": 1.5}}, "formation_energy_from_the_elements_in_mid_gap": {"VASP_eV": 4.29, "dft_eV": 4.22, "difference_as_percent": -1.7}, "search_by_charge": {"+3": "It found no state more than 0.05 eV lower.", "+1": "It found no state more than 0.05 eV lower."}}, "g0w0": {"method": "Our DFT code ran G₀W₀ from r²SCAN, without spin–orbit coupling, on the host's own cell, with a k-mesh of 4×3×3, and on the defect's closed shells, with the supercell's 64 sites and one k-point. A closed shell's quasiparticle gives the level with the atoms held, and our own code corrects that for the cell's size, taking its charge as a point. VASP's energy of the relaxation that follows is added where an electron leaves, and subtracted where one arrives. A level that takes several electrons at once is the mean of its steps. These levels weren't converged in the cell's size or checked against measurements, and a d or f level can depend strongly on the functional from which G₀W₀ starts.", "host's_gap_eV": 4.8, "levels": {"(+3/+1)": {"r²SCAN's_level_as_percent_of_HSE06's_gap": 45, "G₀W₀'s_level_above_its_valence_band_eV": 2.09, "as_percent_of_its_gap": 44, "steps": [{"from_charge": 3, "to_charge": 2, "G₀W₀'s_level_with_the_atoms_held_eV": 2.72, "r²SCAN's_relaxation_energy_in_the_first_supercell_eV": 1.0, "change_in_a_larger_supercell_eV": 0.51}, {"from_charge": 1, "to_charge": 2, "G₀W₀'s_level_with_the_atoms_held_eV": 0.57, "r²SCAN's_relaxation_energy_in_the_first_supercell_eV": 1.22, "change_in_a_larger_supercell_eV": 0.17}]}}}}, "HSE06": {"method": {"name": "HSE06 supercell at one k-point, with the atoms relaxed from where r²SCAN left them after a search in PBEsol, and corrected for its size, with r²SCAN's changes of energy in a larger supercell of 160 atoms", "program": "Our DFT code, after the semilocal runs in VASP 6.6.1, with our own scripts for the search, the relaxations and the size correction", "known_error": "As it's run here, against 18 measured levels of s and p elements on a site (13 in Si or Ge), this method was 0.08 eV off on average, or 9% of the gap (36% at worst), and mostly too high, where guessing mid-gap is 32% off. That passed our mark. The tests of the method as it's run here weren't blind: the calculation, and our rules for which values count, were refined after results on those cases had been seen, though nothing was fitted to them."}, "values": {"host_band_gap_eV": 3.87, "stable_charges": null, "transition_levels": [{"charges": "+3/+1", "above_valence_band_eV": 1.85, "below_conduction_band_eV": 2.01}, {"charges": "+1/0", "above_valence_band_eV": null, "below_conduction_band_eV": null}]}}, "DD-RSH-CAM": {"method": {"name": "DD-RSH-CAM supercell at one k-point, with the atoms relaxed from where r²SCAN left them after a search in PBEsol, and corrected for its size, with r²SCAN's changes of energy in a larger supercell of 160 atoms", "program": "Our DFT code, after the semilocal runs in VASP 6.6.1, with our own scripts for the search, the relaxations and the size correction", "known_error": "As it's run here, against 16 measured levels of s and p elements on a site (13 in Si or Ge), this method was 0.10 eV off on average, or 10% of the gap (42% at worst), and mostly too high, where guessing mid-gap is 31% off. That passed our mark. It gave no value for 2 more. The tests of the method as it's run here weren't blind: the calculation, and our rules for which values count, were refined after results on those cases had been seen, though nothing was fitted to them."}, "values": {"host_band_gap_eV": 5.73, "stable_charges": null, "transition_levels": [{"charges": "+3/+1", "above_valence_band_eV": 3.27, "below_conduction_band_eV": 2.47}, {"charges": "+1/0", "above_valence_band_eV": null, "below_conduction_band_eV": null}]}}}, "formation_energy_from_the_elements_in_mid_gap": {"about": "The guest comes from its element at 0 K, and any atom that it replaces returns to its own, so no compound limits their chemical potentials. The Fermi level is in the middle of HSE06's gap, and each method has its own lowest charge there. The elements have r²SCAN's structures and magnetic orders in each method, but for weak moments and moves worth under 0.05 eV, and any change that r²SCAN found in a larger supercell is added in each. Unless it's noted otherwise, the r²SCAN and rev-vdW-DF2 values are VASP's, shifted by our DFT code's difference from it on single points in r²SCAN. The HSE06 value comes from the same code and supercells as its levels, with no dispersion forces. The rev-vdW-DF2 value comes from single points in VASP on r²SCAN's structures and spins, at each charge within 0.5 eV of the lowest in r²SCAN. HSE06's and rev-vdW-DF2's formation energies haven't been checked against measurements.", "r²SCAN": {"program": "VASP, shifted towards our DFT code", "charge": 1, "energy_eV": 4.22}, "HSE06": {"no_value": "It isn't settled in this method."}, "rev-vdW-DF2": {"program": "VASP, shifted towards our DFT code", "charge": 1, "energy_eV": 4.02}, "agreement": {"on_the_sign": "they agree", "spread_eV": 0.2, "spread_as_percent_of_the_mean_size": 5}}, "explaining_quantities": {"about": "These are for the first supercell, and the charges that came out stable, except those whose energy is only an estimate. Each functional relaxes from the last one's structure, and stops once it's predicted to gain under 8 meV more (16 in r²SCAN, after its first step), so distances may be a few hundredths of an Å off its own minimum, or still the last one's. One k-point can split bonds that should be equal, by as much as 6% for a soft centre in a narrow gap, and so a splitting of that size doesn't show a real distortion. A guest's move off its site may be false too. Orbitals are Kohn–Sham ones at the supercell's one k-point, which misses the band edges, and count from that functional's own valence-band top with no correction for the cell's charge, so they aren't transition levels. The nearest atoms needn't all be bonded.", "host_band_edges_on_r²SCAN's_structure_with_the_mean_potentials_aligned": {"r²SCAN": {"valence_band_top_eV": 0.0, "conduction_band_bottom_eV": 2.66}, "HSE06": {"valence_band_top_eV": -0.92, "conduction_band_bottom_eV": 2.95}}, "host_static_permittivity_in_r²SCAN_principal_values": [6.5, 6.9, 7.7], "r²SCAN": {"moments_and_shares": "within VASP's atomic spheres", "nearest_atoms_of_the_replaced_atom_Å": {"O": [1.96, 1.96, 1.97, 1.97]}, "by_charge": {"+3": {"nearest_atoms_Å": {"O": [1.91, 1.91, 1.91, 1.95]}, "guest_off_its_site_Å": 0.25, "largest_move_of_a_host_atom_Å": 0.44, "the_cell's_moment_μB": 0, "highest_filled_orbital": {"eV": -0.2, "percent_on_the_guest": 0}, "lowest_empty_orbital": {"eV": 2.07, "percent_on_the_guest": 24}}, "+1": {"nearest_atoms_Å": {"O": [2.02, 2.02, 2.02, 2.64]}, "largest_move_of_a_host_atom_Å": 0.8, "the_cell's_moment_μB": 0, "highest_filled_orbital": {"eV": 0.63, "percent_on_the_guest": 17}, "lowest_empty_orbital": {"eV": 3.46, "percent_on_the_guest": 7}}}}, "HSE06": {"moments_and_shares": "Hirshfeld's and Voronoi's, in our DFT code", "nearest_atoms_of_the_replaced_atom_Å": {"O": [1.96, 1.96, 1.97, 1.98]}, "by_charge": {"+3": {"is_settled": false, "nearest_atoms_Å": {"O": [1.88, 1.88, 1.88, 1.9]}, "guest_off_its_site_Å": 0.05, "largest_move_of_a_host_atom_Å": 0.19, "the_cell's_moment_μB": 0, "highest_filled_orbital": {"eV": -0.23, "percent_on_the_guest": 0}, "lowest_empty_orbital": {"eV": 3.36, "percent_on_the_guest": 22}}, "+1": {"is_settled": false, "nearest_atoms_Å": {"O": [2.0, 2.0, 2.0, 2.65]}, "guest_off_its_site_Å": 0.15, "largest_move_of_a_host_atom_Å": 0.82, "the_cell's_moment_μB": 0, "highest_filled_orbital": {"eV": 0.98, "percent_on_the_guest": 23}, "lowest_empty_orbital": {"eV": 4.68, "percent_on_the_guest": 6}}}}, "DD-RSH-CAM": {"moments_and_shares": "Hirshfeld's and Voronoi's, in our DFT code", "nearest_atoms_of_the_replaced_atom_Å": {"O": [1.96, 1.96, 1.96, 1.97]}, "by_charge": {"+3": {"is_settled": false, "nearest_atoms_Å": {"O": [1.86, 1.87, 1.87, 1.88]}, "guest_off_its_site_Å": 0.05, "largest_move_of_a_host_atom_Å": 0.19, "the_cell's_moment_μB": 0, "highest_filled_orbital": {"percent_on_the_guest": 0}, "lowest_empty_orbital": {"eV": 5.42, "percent_on_the_guest": 19}}, "+1": {"is_settled": false, "nearest_atoms_Å": {"O": [1.96, 1.97, 1.97, 2.76]}, "guest_off_its_site_Å": 0.09, "largest_move_of_a_host_atom_Å": 0.87, "the_cell's_moment_μB": 0, "highest_filled_orbital": {"eV": 1.37, "percent_on_the_guest": 29}, "lowest_empty_orbital": {"eV": 6.55, "percent_on_the_guest": 6}}}}}, "structure": {"host": {"relaxed_in": "r²SCAN", "relaxed_by": "our DFT code", "cell": {"a": 3.265, "b": 5.614, "c": 5.153}, "sites": [["Mg", "2a", 0, 0.1706, 0], ["Zn", "2b", 0.5, 0.333, 0.5002], ["O", "2a", 0, 0.1638, 0.6163], ["O", "2b", 0.5, 0.3324, 0.1146]], "starting_structure": "an ordered model of a disordered alloy, made by putting other elements into a structure from the Materials Project or the Crystallography Open Database and relaxing it with the learned potential PET-OMat"}, "defect_in_r²SCAN": {"supercell_vectors_Å": [[-6.529, 5.614, 5.153], [-6.529, 5.614, -5.153], [-6.529, -5.614, 5.153]], "the_16_nearest_atoms_from_the_guest_by_charge_Å": {"+3": [["O", 0.0, -1.87, 0.35], ["O", -1.63, 0.94, 0.33], ["O", 1.63, 0.94, 0.33], ["O", 0.0, -0.01, -1.95], ["O", 0.0, 0.0, 2.5], ["Mg", 0.0, -2.0, 2.4], ["Zn", -1.75, 1.01, 2.46], ["Zn", 1.75, 1.01, 2.46], ["Mg", -3.35, 0.01, -0.29], ["Mg", 3.35, 0.01, -0.29], ["Zn", -1.77, -2.9, -0.31], ["Zn", 1.78, -2.9, -0.31], ["Zn", -1.64, 2.98, -0.32], ["Zn", 1.64, 2.98, -0.32], ["Mg", 0.0, -1.9, -2.86], ["Zn", -1.69, 0.99, -2.88]], "+1": [["O", 0.0, -1.81, 0.89], ["O", 1.59, 0.91, 0.85], ["O", -1.59, 0.91, 0.85], ["O", 0.0, -0.03, -2.64], ["Zn", -1.69, 0.97, -2.6], ["Zn", 1.69, 0.97, -2.6], ["Mg", 3.27, 0.03, 0.14], ["Mg", -3.28, 0.03, 0.15], ["Zn", 1.67, -2.84, 0.14], ["Zn", 1.64, 2.86, 0.14], ["Zn", -1.67, -2.84, 0.14], ["Zn", -1.64, 2.86, 0.14], ["Mg", 0.0, -1.98, -2.65], ["O", 0.0, 0.0, 3.44], ["Zn", 1.63, 0.94, 2.92], ["Zn", -1.63, 0.94, 2.92]]}}}, "notes": {"on all the methods": ["Charges from +3 to +1 were calculated, in a supercell of 64 atoms whose images lie 10.0 Å apart. There, at one mean-value k-point, away from Γ, VASP relaxed 31 defect structures with PBEsol, and then, with r²SCAN, the best at each charge that the defect held. A relaxation stops, often at its first step in the second functional, once it is predicted to gain under 4 meV more in the first or 8 meV in the second (16 after its first step), and that gain is counted. One that runs out of steps may have up to 50 meV left. The size correction (after Kumagai and Oba) uses a static permittivity of 6.5 to 7.7 by axis. Of the structures in PBEsol, 12 began from random distortions, at charges of +3, +2 and +1. Where PBEsol left other forms near the best there, the lowest few were relaxed in r²SCAN too. Last, five in PBEsol began from the best structure of a nearby charge. That stage found no clearly lower state that is counted. Since the first supercell's size can decide between close structures, two more of them, at a charge of +3, were relaxed in r²SCAN in a larger one too. No clearly lower state came of that.", "Only the nearest neighbours are listed, so longer bonds may be left out.", "Every value leaves out spin–orbit coupling, which in r²SCAN hardly changes the host's gap.", "The host was relaxed with its symmetry kept. On a coarser k-mesh that both codes took, VASP's gap with the supercell's PAW files differs from our DFT code's in HSE06 by −0.040 eV (−1.0%), and in DD-RSH-CAM by −0.059 eV (−1.0%). The conduction-band bottom is set by our DFT code's gap, so depths below it from VASP's cells would change by as much against VASP's own.", "DD-RSH-CAM's share of exact exchange comes from the electronic permittivity in r²SCAN, and wasn't made self-consistent.", "The search can still miss a lower structure. In 91 settled defects of a random sample, twelve further random starting structures at each charge that they held lowered the least energy at some Fermi level by over 0.1 eV in 11, in r²SCAN's first supercell. The median of those falls was 0.4 eV (17% of the gap), and the largest 1.9 eV. Counting unstable charges too, 27 of 424 states fell by over 0.1 eV. This record's values include no such further random structures.", "To scale any error here, 0.1 eV is 2.6% of this crystal's gap in HSE06. The tests and other runs of ours that the methods' notes cite mostly used earlier builds of the programs."], "on r²SCAN": ["Aligned by the mean electrostatic potential, HSE06's valence-band top lies 0.92 eV below r²SCAN's, and its conduction-band bottom 0.29 eV above r²SCAN's, whose gap is 2.66 eV with the supercell's settings. Unless it is said below, a deep level stays put while those edges move, so its depth changes by that edge's shift.", "With r²SCAN, VASP also relaxed the states that are stable or nearly so in a larger supercell, of 160 atoms whose images lie 13.1 Å apart, and corrected them likewise. That changed their energies by −0.58 eV at +3, −0.08 eV at +2 and +0.10 eV at +1. The results include those changes, while the structures are the first cell's. Any other charge takes the change of the nearest one that was repeated. Counting from the valence-band top, the first cell alone gave (+3/+2) at 1.26 eV; (+2/+1) at 1.55 eV; (+1/0) shallow, about 0.084 eV from the conduction-band bottom by a hydrogen-like model. Not all of that is settled. A still larger cell might move (+3/+1) by up to as much again, either way.", "The level (+3/+1) takes more than one electron at once, but there the charge +2 lies 0.02 eV higher, so near that a negative U isn't shown.", "At a charge of +3, it has 4 O at 1.91 to 1.95 Å, where Mg had 4 O at 1.97 Å. At a charge of +1, it has 3 O at 2.02 Å, where Mg had 4 O at 1.97 Å (of which 1 O is now 2.64 Å away), and one O atom has moved 0.8 Å away from the defect's site.", "These energies put the crystal 51 meV per atom above its competing phases of other formulas, so it is taken as level with them, which narrows the chemical potentials' range or fixes them.", "At a charge of +3 the defect can capture an electron from the conduction-band bottom, which frees 2.10 eV. The atoms then move, by 3.3 amu^½ Å in mass-weighted distance, and give 0.94 eV to phonons, so the emission peaks at 1.16 eV. That relaxation includes its change of −0.06 eV from the first supercell to the larger one in r²SCAN, since that cell changed the two charges' energies unequally. Of the first supercell's 1.00 eV, 0.24 eV is the correction for the cell's size, mostly for the ions' polarisation beyond it. The motion and its forces are only those within the cell. By the forces that set off that motion, the phonons' mean energy is 56 meV, and so the Huang–Rhys factor is 17. That makes the band 0.54 eV wide at half its height in the cold, and 0.61 eV at 300 K. The two states' parabolas cross 0.35 eV up, which is the classical barrier to capture without light. Any error in HSE06's gap passes into these energies. This capture is at the level (+3/+2), 1.77 eV above the valence-band top and 2.10 eV below the conduction-band bottom. That isn't among the levels above, since the state at a charge of +2 misses being stable by 0.02 eV where it comes nearest. In that state, with one unpaired electron and 86% of the atoms' spin on one Sb and four O, it has 4 O at 2.01 Å, where Mg had 4 O at 1.97 Å. Stiff modes rule the phonons' mean energy, so the Huang–Rhys factor is a lower bound. In our tests of an earlier version of this method in GaN, emission peaks were 0.15 to 0.9 eV too low, or 4 to 26% of its gap.", "No run was made at a negative charge, since the search stops where PBEsol shows no level of the defect's own for more electrons, so such a state isn't ruled out. No search was made for a distortion that traps its electron on the host's atoms, and one so light is taken to stay free.", "No charge more negative than +1 was calculated. The defect may rearrange again to take more carriers, so which of those are stable isn't known.", "These numbers aren't settled, and are only for information. With the Fermi level at the valence-band top, the formation energy came out at 2.60 eV at a charge of 0. Counted from the valence-band top, the runs put the level (+1/0) at 3.78 eV.", "O₂ is taken as no richer than at 1000 K and 1 bar, and all else is at 0 K. With the Fermi level less than 1.56 eV above the valence-band top its energy is below zero, so it would form until it had pushed the Fermi level back. No growth is in equilibrium with so unstable a crystal. ", "The size correction reaches 3.4 eV in the first supercell, so the energy at a charge of +3 and +2 is less sure. HSE06 often makes so wide a gap too narrow, by a few tenths of an eV or, in the widest, by over 2 eV, so levels may lie further from one edge or both than is given, and one just inside the true gap may be missed. The edges' error also passes into the formation energies of charged states, and of those with a shallow or localised carrier.", "The chemical potentials rest on energies at 0 K in r²SCAN, by our DFT code, of the elements, the host and any competing phases, each relaxed within its symmetry and searched for lower magnetic states in small cells. Those phases were picked from lists of known and predicted crystals by earlier calculations and learned potentials' estimates, so one may have been missed. Unmeasured cells that seem to be only the host with a little of the guest weren't counted."], "on HSE06": ["Our DFT code then relaxed the perfect cell and three of the defect's structures in HSE06, on the same lattice. The perfect cell's atoms moved by up to 0.01 Å, which gained 0.01 eV, and the defect's structures were given the same moves beforehand. The valence-band top and the gap of 3.87 eV are HSE06's by our DFT code for the crystal's own cell, whose atoms were relaxed likewise, but on a k-mesh and with its symmetry kept. That hardly changed the gap.", "The study in r²SCAN has these doubts. No charge more negative than +1 was calculated. The defect may rearrange again to take more carriers, so which of those are stable isn't known. The hybrid started only from its structures, so a level beside a charge of 0 isn't settled here either.", "At each structure's end our DFT code searched for a lower electronic state, with the net spin free. The atoms were held in that search, so it can miss a state that is lower only once they have moved. For the states that count it found none more than 0.03 eV lower.", "With r²SCAN, VASP also relaxed the states that are stable or nearly so in a larger supercell, of 160 atoms whose images lie 13.1 Å apart, and corrected them likewise. That changed their energies by −0.58 eV at +3, −0.08 eV at +2 and +0.10 eV at +1. HSE06 wasn't run in that cell, and its energies at those charges are given the same changes. A still larger cell might move a level by up to as much again, either way. Any other charge takes the change of the nearest one that was repeated.", "As the Fermi level rises through the gap, the defect's charge seems to go from +3 to +1, then 0. (+3/+1) lies 1.85 eV above the valence-band top and 2.01 eV below the conduction-band bottom. It takes more than one electron at once (negative U), and there the charge +2 lies 0.10 eV higher. (+1/0) is shallow: no supercell had that charge, and a hydrogen-like model with a calculated band mass of 0.3 free-electron masses binds it by roughly 0.084 eV. No negative state was found to be stable in the gap.", "Counting from the valence-band top, the study from r²SCAN's energies, in the same gap, has (+3/+1) at 1.75 eV; (+1/0) shallow, about 0.084 eV from the conduction-band bottom by a hydrogen-like model. Not all of that study's levels are settled.", "At a charge of +3, it has 4 O at 1.89 Å, where Mg had 4 O at 1.97 Å. At a charge of +1, it has 3 O at 2.00 Å, where Mg had 4 O at 1.97 Å (of which 1 O is now 2.65 Å away), and one O atom has moved 0.8 Å away from the defect's site.", "The defect's own relaxation in HSE06 gained 0.13 eV at +3, 0.03 eV at +2 and 0.03 eV at +1.", "The following capture's numbers are only for information, and aren't settled, since one of its two states isn't counted as stable. At a charge of +2 the defect can capture a hole from the valence-band top, which frees 1.96 eV. Its luminescence isn't settled, since the larger supercell changed its two charges' energies unequally, and gave no relaxation energy that applies to it, so these numbers are only for information. Of that relaxation, 0.37 eV is the correction for the cell's size, mostly for the ions' polarisation beyond it. The motion and its forces are only those within the cell. By the forces that set off that motion, the phonons' mean energy is 71 meV, and so the Huang–Rhys factor is 16. That makes the band 0.67 eV wide at half its height in the cold, and 0.72 eV at 300 K. The two states' parabolas cross 0.14 eV up, which is the classical barrier to capture without light. Any error in HSE06's gap passes into these energies. This capture is at the level (+3/+2), 1.96 eV above the valence-band top and 1.91 eV below the conduction-band bottom. That isn't among the levels above, since the state at a charge of +2 misses being stable by 0.10 eV where it comes nearest. In that state, with one unpaired electron and 80% of the atoms' spin on one Sb and four O, it has 4 O at 1.99 Å, where Mg had 4 O at 1.97 Å.", "No run was made at a charge of 0, so a deeper state there isn't ruled out. No run was made at a negative charge, since the search stops where PBEsol shows no level of the defect's own for more electrons, so such a state isn't ruled out. No search was made for a distortion that traps its electron on the host's atoms, and one so light is taken to stay free.", "HSE06 often makes so wide a gap too narrow, by a few tenths of an eV or, in the widest, by over 2 eV, so levels may lie further from one edge or both than is given, and one just inside the true gap may be missed."], "on DD-RSH-CAM": ["Our DFT code then relaxed the perfect cell and three of the defect's structures in DD-RSH-CAM, on the same lattice. The perfect cell's atoms moved by up to 0.01 Å, which gained 0.01 eV, and the defect's structures were given the same moves beforehand. The valence-band top and the gap of 5.73 eV are DD-RSH-CAM's by our DFT code for the crystal's own cell, whose atoms were relaxed likewise, but on a k-mesh and with its symmetry kept. That widened the gap by 0.01 eV. DD-RSH-CAM's share of exact exchange falls from 100% at short range to 30% at long range, which is the inverse of the crystal's electronic permittivity, and is half way between at 0.3 Å.", "The study in r²SCAN has these doubts. No charge more negative than +1 was calculated. The defect may rearrange again to take more carriers, so which of those are stable isn't known. The hybrid started only from its structures, so a level beside a charge of 0 isn't settled here either.", "At each structure's end our DFT code searched for a lower electronic state, with the net spin free. The atoms were held in that search, so it can miss a state that is lower only once they have moved. For the states that count it found none more than 0.03 eV lower.", "With r²SCAN, VASP also relaxed the states that are stable or nearly so in a larger supercell, of 160 atoms whose images lie 13.1 Å apart, and corrected them likewise. That changed their energies by −0.58 eV at +3, −0.08 eV at +2 and +0.10 eV at +1. DD-RSH-CAM wasn't run in that cell, and its energies at those charges are given the same changes. A still larger cell might move a level by up to as much again, either way. Any other charge takes the change of the nearest one that was repeated.", "As the Fermi level rises through the gap, the defect's charge seems to go from +3 to +1, then 0. (+3/+1) lies 3.27 eV above the valence-band top and 2.47 eV below the conduction-band bottom. It takes more than one electron at once (negative U), and there the charge +2 lies 0.15 eV higher. (+1/0) is shallow: no supercell had that charge, and a hydrogen-like model with a calculated band mass of 0.3 free-electron masses binds it by roughly 0.084 eV. No negative state was found to be stable in the gap.", "Counting from the valence-band top, the study from r²SCAN's energies, in HSE06's gap of 3.9 eV, has (+3/+1) at 1.75 eV; (+1/0) shallow, about 0.084 eV from the conduction-band bottom by a hydrogen-like model. That puts (+3/+1) 2.12 eV below HSE06's conduction-band bottom. Not all of that study's levels are settled.", "At a charge of +3, it has 4 O at 1.87 Å, where Mg had 4 O at 1.97 Å. At a charge of +1, it has 3 O at 1.97 Å, where Mg had 4 O at 1.97 Å (of which 1 O is now 2.76 Å away), and one O atom has moved 0.9 Å away from the defect's site.", "The defect's own relaxation in DD-RSH-CAM gained 0.24 eV at +3, 0.07 eV at +2 and 0.09 eV at +1.", "The following capture's numbers are only for information, and aren't settled, since one of its two states isn't counted as stable. At a charge of +1 the defect can capture a hole from the valence-band top, which frees 3.11 eV. Of that relaxation, 0.33 eV is the correction for the cell's size, mostly for the ions' polarisation beyond it. The motion and its forces are only those within the cell. By the forces that set off that motion, the phonons' mean energy is 42 meV, and so the Huang–Rhys factor is 41. That makes the band 0.64 eV wide at half its height in the cold, and 0.77 eV at 300 K. The two states' parabolas cross 0.28 eV up, which is the classical barrier to capture without light. Any error in DD-RSH-CAM's gap passes into these energies. This capture is at the level (+2/+1), 3.11 eV above the valence-band top and 2.62 eV below the conduction-band bottom. That isn't among the levels above, since the state at a charge of +2 misses being stable by 0.15 eV where it comes nearest. In that state, with one unpaired electron and 82% of the atoms' spin on one Sb and four O, it has 4 O at 1.97 Å, where Mg had 4 O at 1.97 Å.", "No run was made at a charge of 0, so a deeper state there isn't ruled out. No run was made at a negative charge, since the search stops where PBEsol shows no level of the defect's own for more electrons, so such a state isn't ruled out. No search was made for a distortion that traps its electron on the host's atoms, and one so light is taken to stay free.", "In our tests on oxides of Zn, Cd or main-group metals, DD-RSH-CAM's gap was usually wider than the measured one, in nine of them by 0.7 eV on average. So this gap may be too wide, and levels may lie nearer one edge or both than is given."]}, "run_times": ["HSE06 single point, with a search for lower states, in our DFT code, 2 runs (64 atoms): 159 to 285 s each on 8 vCPUs (AMD EPYC, Intel Xeon).", "HSE06 relaxation, with a search for lower states, in our DFT code, 4 runs (64 atoms): 133 to 1,187 s each on 8 vCPUs (AMD EPYC, Intel Xeon).", "HSE06 band edges of the host in our DFT code (8 atoms): 12 s on 16 vCPUs (AMD EPYC).", "HSE06 relaxation of the host's own cell in our DFT code (8 atoms): 16 s on 8 vCPUs (AMD EPYC).", "HSE06 band edges of the host in our DFT code (8 atoms): 24 s on 8 vCPUs (AMD EPYC).", "DD-RSH-CAM single point, with a search for lower states, in our DFT code, 2 runs (64 atoms): 240 to 838 s each on 8 vCPUs (AMD EPYC, Intel Xeon).", "DD-RSH-CAM relaxation, with a search for lower states, in our DFT code, 4 runs (64 atoms): 191 to 992 s each on 8 vCPUs (AMD EPYC).", "DD-RSH-CAM band edges of the host in our DFT code (8 atoms): 14 s on 16 vCPUs (AMD EPYC).", "DD-RSH-CAM relaxation of the host's own cell in our DFT code (8 atoms): 81 s on 8 vCPUs (Intel Xeon).", "DD-RSH-CAM band edges of the host in our DFT code (8 atoms): 54 s on 8 vCPUs (Intel Xeon).", "HSE06 single point of a reference in our DFT code, 2 runs (2 atoms): 24 to 36 s each on 8 vCPUs (AMD EPYC).", "r²SCAN single point, with a search for lower states, in our DFT code, 3 runs (64 atoms): 29 to 33 s each on 8 vCPUs (AMD EPYC).", "r²SCAN single point of a reference in our DFT code, 2 runs (2 atoms): 4 to 5 s each on 8 vCPUs (AMD EPYC).", "G₀W₀ of the host in our DFT code (8 atoms): 10 s on 16 vCPUs (AMD EPYC).", "G₀W₀ of a doped supercell in our DFT code, 2 runs (64 atoms): 49 to 50 s each on 16 vCPUs (AMD EPYC)."]}